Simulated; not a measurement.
{"formula": "Sr2CaGeN", "space_group": "P4/mmm", "property": "a calculation that gave no result", "of": {"calculation": "magnetocrystalline anisotropy", "settings": {"functional": "r2SCAN", "self-consistent": false}}, "method": {"name": "magnetocrystalline anisotropy, for the crystal as relaxed in r²SCAN+rVV10", "program": "dft"}, "caution": "The crystal's structure or ground state is in some doubt; see the notes after the results.", "structure": {"cell": {"a": 5.172, "c": 4.724}, "sites": [["Sr", "2e", 0, 0.5, 0.5], ["Ca", "1a", 0, 0, 0], ["Ge", "1c", 0.5, 0.5, 0], ["N", "1b", 0, 0, 0.5]], "relaxed_in": "r²SCAN+rVV10", "starting_structure": "a calculated one from the Alexandria database"}, "ground_state": {"method": "r²SCAN+rVV10", "program": "dft", "energy_above_hull_meV_per_atom": 64, "magnetic_order": "ferromagnetic", "kind_of_order_is_decided_in_this_method": false}, "notes_on_the_results": {"notes": ["The anisotropy is not settled, since the spins' response to spin–orbit coupling could not be solved.", "The remaining notes are on the crystal's structure and ground state.", "The magnetic order is undecided, since a rougher run with opposed spins, which are slight within the atomic spheres, ended near or below parallel spins and wasn't followed up. DFT often gives a metal weak moments that the real one lacks, so this one's may not be real."]}, "run_times": {"this_calculation": ["r²SCAN single point with force-theorem magnetic anisotropy, stopped by an error (5 atoms, 288 k-points, spin-polarised): 24 s on 16 vCPUs (Intel Xeon)."]}}